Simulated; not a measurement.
{"formula": "NbCrSi4", "space_group": "C2/m", "property": "electric field gradients and quadrupole couplings", "method": {"name": "r²SCAN", "program": "dft", "known_error": "In our tests on 74 crystals, 83 quadrupole couplings of various elements lay typically 10% from the measured ones, and within 25% four times in five, though small ones can be far off."}, "notes": ["The gradients are for atoms at rest. Vzz is the tensor's principal value of largest size. A coupling is the size of eQVzz/h, for the isotope's tabulated quadrupole moment Q (Stone, IAEA, INDC(NDS)-0833, 2021). A site's number counts its element's sites in the structure's order.", "The remaining notes are on the crystal's structure and ground state.", "r²SCAN puts the magnetic metals Cr, Fe and Co too low in energy beside many of their compounds, so one that has been made can seem unstable, most of all where that element is among its competing phases."], "caution": "Some of these results are doubtful; see the notes after them.", "structure": {"cell": {"a": 8.457, "b": 3.145, "c": 6.406, "beta": 111.85}, "sites": [["Nb", "2a", 0, 0, 0], ["Cr", "2c", 0, 0, 0.5], ["Si", "4i", 0.336, 0, 0.655], ["Si", "4i", 0.3372, 0, 0.1869]], "relaxed_in": "r²SCAN", "starting_structure": "a calculated one from the Alexandria database"}, "values": {"sites": {"Nb": {"Vzz_1e21_V_per_m2": 6.19, "asymmetry": 0.58, "Vzz_axis": "along c", "isotope": "93Nb", "quadrupole_coupling_size_MHz": 47.9, "highest_NQR_line_MHz": 7.75}, "Cr": {"Vzz_1e21_V_per_m2": 2.29, "asymmetry": 0.64, "isotope": "53Cr", "quadrupole_coupling_size_MHz": 8.3, "highest_NQR_line_MHz": 4.42}, "Si1": {"Vzz_1e21_V_per_m2": -1.26, "asymmetry": 0.14}, "Si2": {"Vzz_1e21_V_per_m2": -2.11, "asymmetry": 0.15}}}, "ground_state": {"method": "r²SCAN", "program": "dft", "energy_above_hull_meV_per_atom": 113, "magnetic_order": "none"}, "notes_on_the_results": {"notes": ["By Löwdin's projections, Nb's d orbitals hold 4.70 electrons, and dxy + dx²−y² − (dxz + dyz)/2 − dz² is +0.05, with z along the axis of Vzz. These counts move charge from anions to cations, so they compare only between sites with like neighbours, and to about 0.03 electron. A positive imbalance makes Vzz more positive, but uneven p orbitals, which aren't counted, often outweigh it.", "At Cr, Si1 and Si2, a coarser mesh of k-points may change the gradient by up to a quarter, or by 0.04 × 10²¹ V/m² where it is small."]}, "run_times": {"this_property": ["r²SCAN single point with electric field gradients, 2 runs (6 atoms): 13 s (2,304 k-points) and 35 s (5,940 k-points) on 16 vCPUs (Intel Xeon).", "r²SCAN single point (6 atoms, 1,152 k-points): 33 s on 4 vCPUs (Intel Xeon).", "Together these used 15 vCPU-minutes."]}}